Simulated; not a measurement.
{"material": "amorphous Si₇₂Ba₁₉Mg₉ oxynitride with 59% N", "family": "silicate glasses and oxynitrides", "design": {"base": "Si", "second": "Ba", "second_percent": 19, "third": "Mg", "third_percent": 9, "fourth": null, "fourth_percent": 0, "nitrogen": 59}, "nominal_atomic_percent": {"Ba": 8.16, "Mg": 3.87, "N": 33.66, "O": 23.39, "Si": 30.93}, "method": "One cell of this glass, which learned potentials quenched from the melt and DFT then relaxed. One cell's values scatter about the glass's. Springs kept the hot anions from pairing. So fast a quench leaves more disorder than a real glass has, and the composition may really crystallise or unmix. VASP then calculated the cells in r²SCAN+rVV10 at one k-point, without spin. A cell counts as relaxed if no force is over 0.15 eV/Å. A learned potential proposes how the ions follow a strain or a field, and directions in which it slides are pinned. That can leave one cell's modulus a fifth too high. The moduli are Voigt's averages, an upper bound. Neighbours are counted within 1.32 times the cation's usual distance to its three nearest anions, and their means are over the cations. The mean bond length averages each kind of bond's median. The formation energy is from the elements' crystals and molecules, whose runs had their own cutoff and k-meshes, with no correction. The electrons' responses are plain r²SCAN's. The spectrum is of independent electrons on a finer mesh, with the empty bands raised by HSE06's shift. Tauc's line is fitted where α is 30,000 to 200,000 per cm, and no gap is given where it ends well below the cells' lowest transitions. The index is at 633 nm, from ε∞ in a finite field, with that spectrum's dispersion.", "check_against_measurements": {"summary": "Against measurements on dense films and bulk glasses of oxides and oxynitrides, this method's mean error, and its root-mean-square error in a change, were: density 1% low and 5% (45 cases); Young's modulus 18% low and 21% (29 cases); index 1% high and 3% (34 cases); dielectric constant κ 3% low and 37% (76 cases); Tauc gap 13% low and 23% (31 cases, and 1 with no value). Over amorphous materials of all sorts, they were 1% high and 2% for 50 bond lengths, and 1% high and 13% for 53 coordination numbers. No formation energy or thermal conductivity was compared.", "properties": {"density": {"bar": "met", "least_change_taken_as_resolved": "12%"}, "Young's modulus": {"bar": "missed, with an error in a change of 21% (23% among films), against a bar of 11% and 64% for predicting no change", "least_change_taken_as_resolved": "26%"}, "refractive index": {"bar": "missed, with an error in a change of 4.1% among films, against a bar of 3.5% and 19% for predicting no change", "least_change_taken_as_resolved": "7%"}, "dielectric constant κ": {"bar": "missed, with an error in a change of 37% (45% among films), against a bar of 15% and 90% for predicting no change", "least_change_taken_as_resolved": "45%"}, "Tauc gap": {"bar": "missed, with an error in a change of 23%, against a bar of 9% and 39% for predicting no change", "least_change_taken_as_resolved": "26%"}, "mean bond length": {"bar": "missed, with an error in a change of 2.7% among films, against a bar of 2% and 22% for predicting no change", "least_change_taken_as_resolved": "4%"}, "mean coordination number": {"bar": "missed, with an error in a change of 13% (15% among films), against a bar of 10% and 69% for predicting no change", "least_change_taken_as_resolved": "17%"}}}, "atoms_in_the_cell": {"Ba": 8, "Mg": 4, "N": 34, "O": 25, "Si": 32}, "density_g_per_cm3": 3.468, "youngs_modulus_gpa": 116.267, "mean_coordination": 4.636, "mean_bond_length_angstrom": 2.071, "formation_energy_ev_per_atom": -1.939, "static_dielectric_constant": 8.551, "refractive_index": 1.834, "tauc_gap_ev": 4.594, "bulk_modulus_gpa": 89.908, "shear_modulus_gpa": 45.259, "electronic_dielectric_constant": 3.277, "hse06_gap_between_levels_at_gamma_ev": 3.679, "failures": [], "structure_from_the_learned_potential": {"cubic_cell_side_angstrom": 11.251, "positions_angstrom": {"Ba": [[1.44, 2.81, 2.34], [9.59, 0.745, 0.052], [3.81, 7.803, 9.205], [4.857, 2.674, 8.758], [5.009, 10.669, 4.503], [8.177, 8.003, 5.9], [0.216, 10.993, 7.857], [0.56, 8.948, 11.125]], "Mg": [[7.416, 3.947, 10.626], [9.953, 5.264, 0.239], [1.386, 8.446, 3.536], [6.232, 6.771, 0.872]], "N": [[7.805, 1.832, 4.34], [9.464, 4.493, 8.065], [8.826, 4.218, 3.284], [3.569, 1.321, 6.058], [5.78, 0.199, 1.029], [4.569, 9.446, 0.196], [0.566, 10.198, 2.466], [0.425, 6.955, 2.412], [3.871, 8.794, 6.239], [7.189, 8.54, 0.714], [3.708, 6.46, 4.375], [10.411, 1.966, 3.363], [7.531, 2.385, 7.172], [10.243, 6.129, 4.91], [9.522, 7.217, 11.017], [5.564, 3.099, 5.191], [0.998, 5.589, 7.107], [2.858, 4.969, 9.251], [0.889, 5.139, 0.294], [5.035, 7.572, 2.249], [2.616, 7.473, 0.664], [7.547, 5.273, 0.793], [1.281, 7.827, 5.466], [0.299, 4.079, 9.194], [6.114, 5.194, 3.233], [9.604, 0.787, 5.968], [8.046, 1.978, 1.599], [3.557, 3.662, 4.006], [2.538, 0.635, 3.663], [7.874, 4.521, 5.831], [8.729, 6.866, 2.551], [9.791, 1.693, 8.7], [2.677, 0.315, 1.014], [7.838, 8.158, 8.577]], "O": [[6.129, 2.542, 10.999], [10.232, 8.576, 3.929], [1.372, 5.121, 4.581], [7.06, 10.453, 10.159], [9.381, 3.5, 10.65], [5.797, 7.31, 5.081], [2.112, 2.727, 10.799], [9.153, 10.856, 3.46], [1.776, 10.438, 5.868], [6.855, 4.464, 8.723], [9.61, 9.297, 1.459], [0.866, 1.597, 5.617], [7.388, 10.435, 5.285], [5.478, 2.585, 2.375], [3.232, 3.833, 6.758], [3.731, 0.661, 10.159], [2.618, 5.27, 2.264], [0.907, 0.38, 10.237], [10.33, 3.473, 5.548], [3.061, 9.409, 2.601], [8.155, 10.971, 7.917], [10.431, 6.921, 8.568], [9.643, 9.51, 9.558], [1.797, 8.912, 8.048], [3.774, 6.264, 7.069]], "Si": [[9.271, 7.738, 9.44], [10.25, 9.845, 2.876], [10.943, 5.363, 8.187], [7.787, 5.3, 2.427], [6.327, 9.879, 0.31], [4.225, 7.245, 5.801], [2.213, 1.089, 10.775], [2.183, 8.906, 6.456], [2.108, 10.848, 2.484], [8.751, 1.209, 7.473], [6.426, 1.87, 1.201], [10.052, 3.27, 9.173], [5.238, 6.638, 3.602], [2.803, 5.171, 3.87], [2.214, 0.694, 5.288], [8.042, 9.782, 9.011], [7.185, 2.877, 5.544], [9.356, 4.612, 4.91], [1.623, 4.318, 10.235], [8.436, 0.267, 4.777], [10.268, 6.988, 3.35], [2.641, 5.12, 7.588], [3.806, 8.375, 1.448], [10.627, 1.94, 5.037], [3.889, 2.885, 5.572], [8.7, 7.935, 1.085], [4.215, 11.146, 0.35], [7.908, 4.129, 7.549], [5.273, 3.672, 3.565], [1.606, 6.244, 1.361], [8.802, 2.458, 3.011], [0.676, 6.27, 5.56]]}}, "structure_relaxed_by_dft": {"cubic_cell_side_angstrom": 11.247, "positions_angstrom": {"Ba": [[1.449, 2.809, 2.338], [9.572, 0.716, 0.069], [3.792, 7.798, 9.207], [4.861, 2.667, 8.751], [5.008, 10.658, 4.502], [8.161, 7.997, 5.894], [0.244, 11.027, 7.874], [0.555, 8.933, 11.113]], "Mg": [[7.422, 3.947, 10.628], [9.953, 5.265, 0.251], [1.376, 8.444, 3.534], [6.208, 6.775, 0.789]], "N": [[7.803, 1.834, 4.336], [9.466, 4.473, 8.068], [8.82, 4.227, 3.276], [3.56, 1.318, 6.087], [5.785, 0.206, 1.024], [4.566, 9.442, 0.197], [0.58, 10.188, 2.458], [0.422, 6.951, 2.407], [3.864, 8.795, 6.24], [7.186, 8.548, 0.727], [3.704, 6.462, 4.362], [10.408, 1.974, 3.353], [7.525, 2.384, 7.171], [10.236, 6.129, 4.913], [9.528, 7.223, 11.021], [5.555, 3.074, 5.183], [1.004, 5.587, 7.115], [2.869, 4.979, 9.255], [0.883, 5.136, 0.29], [5.049, 7.562, 2.227], [2.61, 7.47, 0.668], [7.541, 5.3, 0.783], [1.293, 7.82, 5.465], [0.318, 4.043, 9.179], [6.101, 5.18, 3.231], [9.604, 0.79, 5.966], [8.04, 1.989, 1.593], [3.545, 3.658, 4.005], [2.549, 0.64, 3.674], [7.862, 4.52, 5.829], [8.717, 6.874, 2.564], [9.76, 1.675, 8.72], [2.69, 0.328, 1.029], [7.835, 8.145, 8.586]], "O": [[6.12, 2.552, 10.991], [10.248, 8.58, 3.933], [1.367, 5.118, 4.586], [7.054, 10.449, 10.143], [9.394, 3.503, 10.666], [5.792, 7.317, 5.069], [2.132, 2.737, 10.805], [9.158, 10.863, 3.448], [1.767, 10.433, 5.867], [6.859, 4.464, 8.726], [9.615, 9.291, 1.462], [0.869, 1.607, 5.611], [7.394, 10.417, 5.269], [5.461, 2.583, 2.364], [3.233, 3.831, 6.758], [3.725, 0.652, 10.15], [2.615, 5.261, 2.258], [0.893, 0.4, 10.27], [10.322, 3.478, 5.541], [3.073, 9.409, 2.605], [8.143, 10.948, 7.884], [10.423, 6.903, 8.565], [9.647, 9.517, 9.55], [1.791, 8.912, 8.058], [3.788, 6.261, 7.065]], "Si": [[9.268, 7.726, 9.441], [10.257, 9.847, 2.877], [10.945, 5.343, 8.19], [7.773, 5.311, 2.421], [6.323, 9.882, 0.305], [4.219, 7.247, 5.791], [2.219, 1.097, 10.789], [2.177, 8.904, 6.458], [2.117, 10.846, 2.496], [8.742, 1.204, 7.471], [6.422, 1.876, 1.196], [10.053, 3.255, 9.184], [5.236, 6.633, 3.586], [2.795, 5.17, 3.868], [2.214, 0.693, 5.3], [8.04, 9.774, 8.998], [7.175, 2.871, 5.541], [9.341, 4.618, 4.905], [1.628, 4.317, 10.23], [8.437, 0.268, 4.771], [10.261, 6.986, 3.352], [2.646, 5.121, 7.588], [3.809, 8.368, 1.447], [10.624, 1.945, 5.032], [3.88, 2.88, 5.57], [8.691, 7.931, 1.092], [4.218, 11.141, 0.353], [7.908, 4.127, 7.545], [5.262, 3.666, 3.56], [1.603, 6.238, 1.359], [8.797, 2.468, 3.006], [0.673, 6.266, 5.569]]}}, "run_times": ["melt and quench on the learned potential PET-MAD-S 1.6 (with VASP's single points, to correct its pressure), 6 runs (100 to 103 atoms): 3,896 to 6,998 s each on 4 vCPUs (AMD EPYC, Intel Xeon).", "r²SCAN+rVV10 relaxation in VASP, 6 runs (100 to 103 atoms): 322 to 910 s each on 16 vCPUs (AMD EPYC, Intel Xeon).", "r²SCAN response to a field in VASP, 4 runs (100 to 103 atoms): 1,116 to 1,883 s each on 16 vCPUs (AMD EPYC).", "r²SCAN+rVV10 force constants in VASP, 4 runs (100 to 103 atoms): 482 to 698 s each on 16 vCPUs (AMD EPYC, Intel Xeon).", "r²SCAN+rVV10 elastic constants in VASP, 6 runs (100 to 103 atoms): 784 to 1,155 s each on 16 vCPUs (AMD EPYC, Intel Xeon).", "HSE06 levels in VASP, 4 runs (100 to 103 atoms): 154 to 244 s each on 16 vCPUs (AMD EPYC).", "r²SCAN optical spectrum in VASP, 4 runs (100 to 103 atoms): 554 to 765 s each on 16 vCPUs (AMD EPYC, Intel Xeon).", "r²SCAN response to a field in VASP (again, by damped steps, as the Born charges had missed their sum rule) (102 atoms): 2,463 s on 16 vCPUs (AMD EPYC)."]}